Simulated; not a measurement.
{"formula": "Ti2O3", "space_group": "C2/m", "property": "effective masses", "method": {"name": "r²SCAN+U without spin–orbit coupling or phonons, as the bare bands' conductivity masses, averaged over each edge's carriers at 300 K", "program": "The DFT code and BoltzTraP2 26.3.1"}, "notes": ["A carrier's mass is the harmonic mean over directions.", "The distance to the next band is the least at one k-point, among the states within 0.1 eV of the edge.", "The masses are averaged over magnetic domains.", "The moments are held in their order, which a real crystal may have lost at 300 K. Another order, even of nearly the same energy, can halve or double a heavy mass.", "These masses can depend strongly on the U, and with the same U two codes differed by a quarter in one of our tests. Real carriers in such a crystal may hop as small polarons, which are left out.", "The remaining notes are on the crystal's structure and ground state.", "r²SCAN+U can choose the wrong magnetic order, or give one to a crystal that really has none.", "A U can give moments to a compound with one d electron that really has none, as it does the metal SrVO₃, and VO₂, whose ions really pair.", "With a U, an order of the d orbitals can distort a crystal far more than it really does."], "caution": "Some of these results are doubtful; see the notes after them.", "structure": {"cell": {"a": 9.679, "b": 2.907, "c": 6.994, "beta": 92.84}, "sites": [["Ti", "2a", 0, 0, 0], ["Ti", "2c", 0, 0, 0.5], ["Ti", "4i", 0.2467, 0, 0.2656], ["O", "4i", 0.1018, 0, 0.7546], ["O", "4i", 0.3548, 0, 0.5506], ["O", "4i", 0.3587, 0, 0.9141]], "relaxed_in": "r²SCAN+U (U = 1.4 eV on Ti)", "starting_structure": "a calculated one from the Open Quantum Materials Database"}, "values": {"electron_mass_mₑ": 4.6, "electron_masses_by_direction_mₑ": {"at 2° from c": 3.0, "at 2° from the normal to the bc plane": 5.6, "along b": 6.9}, "electron_density_of_states_mass_mₑ": 6.2, "effective_density_of_conduction_states_at_300_K_per_cm3": 3.9e+20, "distance_to_the_next_conduction_band_of_its_spin_eV": 0.1, "hole_mass_mₑ": 4.0, "hole_masses_by_direction_mₑ": {"along b": 2.2, "along c": 3.7, "normal to the bc plane": 40}, "hole_density_of_states_mass_mₑ": 8.0, "effective_density_of_valence_states_at_300_K_per_cm3": 5.7e+20, "distance_to_the_next_valence_band_of_its_spin_eV": 0.16}, "ground_state": {"method": "r²SCAN+U", "program": "dft", "energy_above_hull_meV_per_atom": 57, "magnetic_order": "antiferromagnetic"}, "notes_on_the_results": {"notes": ["HSE06 puts a band edge in another valley, so the masses may differ from these.", "The gap of these bands, 1.03 eV, is well under HSE06's, 1.90, but HSE06 can overstate the gaps of such compounds, so either may be the nearer.", "The magnetic cell is twice as large as the crystal's primitive cell. That folds the bands, so the next band can be the same one, brought from another wavevector.", "The remaining notes are on the crystal's structure and ground state.", "The crystal's relaxation began in space group Fdd2 with 10 atoms in the primitive cell, and didn't keep that symmetry.", "The crystal lies 57 meV per atom above another structure of this formula, one from OQMD in space group Immm.", "Another structure of this formula, one from the Materials Project in space group C2/c, lies 45 meV per atom below the crystal."], "on_the_method": {"known_error": "We have no test on magnets or on bands as narrow as its electrons' and holes', whose masses depend strongly on the functional and the U, and whose real carriers often hop as small polarons."}}, "run_times": {"this_property": ["r²SCAN+U single point with band energies, 6 runs (20 atoms, 210 k-points, spin-polarised): from 54 s (bands at 127 k-points) to 2.2 min (bands at 320 k-points) on 16 vCPUs (Intel Xeon), summing to 7.9 min.", "BoltzTraP2, band interpolation and Boltzmann transport (20 atoms, 12 bands, 614 irreducible k-points): 18 s on 4 vCPUs (AMD EPYC).", "Together these used 2.1 vCPU-hours."]}}